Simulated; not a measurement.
{"formula": "La3ZnAlS7", "space_group": "P6_3", "property": "point defect", "of": {"defect": "Zn vacancy"}, "method": {"name": "DD-RSH-CAM supercell at one k-point, with the atoms held where r²SCAN left them after a search in PBEsol, and corrected for its size", "program": "VASP 6.6.1, with our DFT code for the band gap and the permittivities, and pydefect 0.10.1 for the correction"}, "notes": ["Charges from +2 to −2 were calculated, in a supercell of 48 atoms whose images lie 10.3 Å apart. There, at one mean-value k-point, away from Γ, VASP relaxed 28 defect structures with PBEsol, and then, with r²SCAN, the best at each charge that the defect held. A relaxation stops, often at its first step in the second functional, once it is predicted to gain under 4 meV more in the first or 8 meV in the second, and that gain is counted. One that runs out of steps may have up to 50 meV left. The size correction (after Kumagai and Oba) uses a static permittivity of 14.9 to 16.4 by axis.", "At a charge of 0 or above, the vacancy's holes can bond the anions around it in many ways. So further starting structures brought those anions together, or moved one towards the empty site. The most promising new structures, if any, were also relaxed in r²SCAN, and count where it finds them clearly lower. A still lower one isn't ruled out. Much of the conduction-band bottom lies on La, whose 4f levels r²SCAN misplaces, so the defect's levels are less sure than usual.", "Only the nearest neighbours are listed, so longer bonds may be left out.", "The remaining notes are on the crystal's structure and ground state.", "The gap in r²SCAN is typically 20 to 30% too narrow, by our tests."], "caution": "The crystal's structure or ground state is in some doubt; see the notes after the results.", "structure": {"cell": {"a": 10.277, "c": 6.118}, "sites": [["La", "6c", 0.1377, 0.3752, 0], ["Zn", "2a", 0, 0, 0.0635], ["Al", "2b", "1/3", "2/3", 0.4189], ["S", "2b", "1/3", "2/3", 0.7827], ["S", "6c", 0.0927, 0.2486, 0.5334], ["S", "6c", 0.1037, 0.5831, 0.2723]], "relaxed_in": "r²SCAN", "starting_structure": "a calculated one from the Materials Project"}, "values": {"host_band_gap_eV": 3.69, "stable_charges": [2, 0, -2], "further_charges_may_be_stable": true, "transition_levels": [{"charges": "+2/0", "above_valence_band_eV": 1.08, "below_conduction_band_eV": 2.6}, {"charges": "0/-2", "above_valence_band_eV": 1.27, "below_conduction_band_eV": 2.42}]}, "ground_state": {"method": "r²SCAN", "program": "our DFT code", "energy_above_hull_meV_per_atom": 7, "magnetic_order": "none"}, "notes_on_the_results": {"notes": ["VASP then ran DD-RSH-CAM on six of the defect's structures and on the perfect cell, with the atoms held. Those are the states that were stable in r²SCAN or might become so, and the hybrid hasn't tested any other charge. The valence-band top is the perfect cell's highest level, moved by r²SCAN's step from its k-point to the true top, and the gap of 3.7 eV is DD-RSH-CAM's by our DFT code. DD-RSH-CAM's share of exact exchange falls from 100% at short range to 16% at long range, which is the inverse of the crystal's electronic permittivity, and is half way between at 0.4 Å.", "A hybrid can put a charge's structures and spins in another order than r²SCAN does, and tends to favour bonds between anions. So any other one that r²SCAN had relaxed was to be repeated too, if by r²SCAN's differences of energy it would come within 0.2 eV of being stable in DD-RSH-CAM, or within 0.8 eV where it has more such bonds than r²SCAN's choice. That added two runs, at a charge of +2 and 0. For the charge of +2, another structure lies 0.04 eV below the first one that DD-RSH-CAM ran, and takes its place. r²SCAN had put it about as low as its own choice.", "As the Fermi level rises through the gap, the defect's charge goes from +2 to 0, then −2. (+2/0) lies 1.08 eV above the valence-band top and 2.60 eV below the conduction-band bottom. It takes more than one electron at once, but there the charge +1 lies 0.06 eV higher, so near that a negative U isn't shown. (0/−2) lies 1.27 eV above the valence-band top and 2.42 eV below the conduction-band bottom. It takes more than one electron at once (negative U), and there the charge −1 lies 0.37 eV higher.", "Counting from the valence-band top, the study from r²SCAN's energies, in HSE06's gap of 3.3 eV, has (+2/+1) at 0.77 eV; (+1/0) at 0.83 eV; (0/−2) at 1.03 eV. That puts (+2/+1) 2.54 eV, (+1/0) 2.48 eV and (0/−2) 2.28 eV below HSE06's conduction-band bottom.", "At a charge of −2, one Zn atom nearby moves 1.3 Å, to lie between two empty sites, and then has 6 S at 2.51 to 2.74 Å. At a charge of 0, one S atom nearby moves 1.0 Å towards the site, and then has 1 S at 2.11 Å, while one other S atom moves 0.8 Å towards the site. At a charge of +2, one S atom nearby moves 2.3 Å, into the empty site, and then has 2 S at 2.10 Å.", "The remaining notes are on the crystal's structure and ground state.", "The crystal's relaxation moved far from the starting structure."], "on_the_method": {"known_error": "This sort of defect wasn't checked systematically, but donors' levels deeper than 0.1 eV were 0.4 eV from measured ones on average, and anion vacancies' 0.2 eV."}}, "run_times": {"this_property": ["Our DFT code, r²SCAN DFPT permittivity and Born charges with their ground state (24 atoms, 45 k-points, further k-points of its own for the field's response): 53 s on 16 vCPUs (AMD EPYC).", "Our DFT code, RPA@r²SCAN dielectric matrix at one q-point with its ground state (24 atoms, 2 k-points, 2,334 empty bands, 100 eV screening cutoff): 3.0 min on 16 vCPUs (AMD EPYC).", "Our DFT code, DD-RSH-CAM single point (24 atoms, 36 k-points): 3.4 min on 32 vCPUs (AMD EPYC).", "Our DFT code, DD-RSH-CAM's screened stand-in single point with band energies (24 atoms, 36 k-points, bands at 4 k-points): 4.0 min on 32 vCPUs (AMD EPYC).", "Our DFT code, r²SCAN single point (24 atoms, 36 k-points): 20 s on 4 vCPUs (AMD EPYC).", "Our DFT code, HSE06 single point with band energies (24 atoms, 36 k-points, bands at 4 k-points): 4.5 min on 32 vCPUs (AMD EPYC).", "Our DFT code, r²SCAN single point with band energies (24 atoms, 45 k-points, bands at 4 k-points): 27 s on 4 vCPUs (AMD EPYC).", "Our DFT code, r²SCAN DFPT Γ-point phonons, permittivity and Born charges with their ground state (24 atoms, 45 k-points, further k-points of its own for the field's response): 2.3 min on 16 vCPUs (AMD EPYC).", "pydefect, finite-size charge corrections, 38 runs: 2 to 6 s each on 4 vCPUs (AMD EPYC), summing to 1.9 min.", "Its runs, timed or not, include those on the perfect crystal, and the semilocal search for the defect's structures."]}}